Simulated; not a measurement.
{"formula": "BaRuO3", "space_group": "P6_3/mmc", "property": "lattice thermal conductivity", "of": {"temperature_K": 600}, "method": {"name": "the phonons' Boltzmann equation with three-phonon, four-phonon and isotope scattering but none by electrons or spins, and wave-like tunnelling between branches, on forces from r²SCAN", "program": "The DFT code, phono3py 4.13 and FourPhonon 1.3, with our own scripts for the force constants", "known_error": "In our test on six metals, against the lattice's part in published calculations that have the electrons' scattering, three came within 15% and three were about 2 to 4 times too high, and four carbides and nitrides that we checked for their high values were 4 to 9 times too high."}, "notes": ["The conductivity is a mean over directions, for the perfect lattice as it is at 0 K, whether or not that survives to this temperature.", "The force constants were fitted to the forces in 42 randomly displaced supercells, without the long-range forces of Born charges, which need a gap.", "The forces are those of the ferromagnetic state that was calculated, at 0 K. Heat that the spins carry is left out, and so is their scattering of phonons. That scattering would lower the lattice's part, above all where the spins are disordered.", "In r²SCAN the crystal has no gap, or one of under 0.1 eV. Heat that electrons carry, which is most of a good metal's, is left out, and so is their scattering of phonons. In our test, InAs, InSb and black phosphorus, whose calculated gaps are under 0.1 eV, came within 13% of their measured conductivities. Cu, TiC and θ-TaN came within 15% of the lattice's part in published calculations that have that scattering, but W was 4 times as high. Al was about 2 to 3.5 times as high as published even without it. TiN, HfN, TaC and NbC, which were checked for their high values, were 4 to 9 times as high as published lattice parts.", "The strongest bonds set the cubic forces' share, which says little of a loosely held atom.", "The carriers' medians are weighted by the heat that each mode carries, and that of the free path needn't be the product of the other two. These medians follow whichever modes still carry the heat, so more scattering can raise them.", "Branches are counted from the lowest at each wavevector.", "The phonons' mesh has 147 wavevectors, and a listed mode's share of the heat is that of all its equivalent wavevectors together. The modes nearest Γ also stand for the longer waves that the mesh misses, so their shares, and those of the lowest frequencies, depend on the mesh. The four-phonon rates are sampled at random, so the lifetime and share of a mode that is scattered mostly that way can be far off.", "Tunnelling between branches is in the conductivity, and is left out of the shares of the heat and of the medians. Tunnelling isn't calculated again for any figure in grains, with one isotope or without four-phonon scattering.", "The grains' walls are taken to scatter every phonon.", "The heat capacity and the diffusivity too are the vibrations' alone.", "The supercells' electrons are smeared by 0.2 eV, which weakens any anomaly that comes from the Fermi surface.", "Wavevectors q are in the reciprocal axes of the conventional cell.", "The remaining notes are on the crystal's structure and ground state.", "The measured crystal that matches it was made under high pressure, and may be only metastable at normal pressure.", "Without a U, r²SCAN can turn an insulating oxide or halide with moments into a metal.", "r²SCAN can give a metal moments that are too large, or that the real one lacks, and can choose the wrong order."], "caution": "Some of these results are doubtful; see the notes after them.", "structure": {"cell": {"a": 5.744, "c": 14.124}, "sites": [["Ba", "2b", 0, 0, 0.25], ["Ba", "4f", "1/3", "2/3", 0.0906], ["Ru", "2a", 0, 0, 0], ["Ru", "4f", "1/3", "2/3", 0.6564], ["O", "6h", 0.5148, 0.0296, 0.25], ["O", "12k", 0.1645, 0.329, 0.5801]], "relaxed_in": "r²SCAN", "starting_structure": "a measured one from the Crystallography Open Database"}, "values": {"conductivity_W_per_m_K": 1.6, "conductivity_by_axis_W_per_m_K": {"a": 1.6, "b": 1.6, "c": 1.5}, "isotopically_pure_conductivity_W_per_m_K": 1.6, "conductivity_in_100_nm_grains_W_per_m_K": 1.5, "lattice_thermal_diffusivity_mm2_per_s": 0.54, "isochoric_heat_capacity_MJ_per_m3_K": 2.92, "heat_carriers": {"median_free_path_nm": 7.3, "median_speed_km_per_s": 2.6, "median_lifetime_ps": 2.5, "percent_of_heat_capacity_that_carries_half_the_heat": 0.86}, "frequency_below_which_heat_is_carried_cm-1": {"50%": 61, "90%": 217}, "percent_of_heat_by_frequency_cm-1": {"0 to 50": 25, "50 to 100": 47, "100 to 150": 8, "150 to 200": 8, "200 to 250": 5, "250 to 300": 2, "over 300": 5}, "percent_of_heat_by_branch": {"1": 13, "2": 22, "3": 21, "4": 5, "5": 7, "6": 1, "7 to 90": 32}, "modes_that_carry_the_most_heat": [{"branch": 3, "at": "q = (1/7, 0, 0)", "equivalent_wavevectors": 6, "frequency_cm-1": 54, "speed_km_per_s": 5.2, "lifetime_ps": 5.6, "percent_of_heat": 11.7}, {"branch": 2, "at": "q = (1/7, 0, 1/3)", "equivalent_wavevectors": 12, "frequency_cm-1": 38, "speed_km_per_s": 2.9, "lifetime_ps": 6.2, "percent_of_heat": 7.0}, {"branch": 5, "at": "q = (1/7, 0, 1/3)", "equivalent_wavevectors": 12, "frequency_cm-1": 65, "speed_km_per_s": 4.5, "lifetime_ps": 2.5, "percent_of_heat": 6.7}, {"branch": 2, "at": "q = (1/7, 0, 0)", "equivalent_wavevectors": 6, "frequency_cm-1": 30, "speed_km_per_s": 3.1, "lifetime_ps": 6.9, "percent_of_heat": 5.2}, {"branch": 3, "at": "q = (0, 0, 1/3)", "equivalent_wavevectors": 2, "frequency_cm-1": 44, "speed_km_per_s": 5.1, "lifetime_ps": 7.6, "percent_of_heat": 4.8}, {"branch": 1, "at": "q = (1/7, 0, 1/3)", "equivalent_wavevectors": 12, "frequency_cm-1": 37, "speed_km_per_s": 3.0, "lifetime_ps": 2.4, "percent_of_heat": 2.9}, {"branch": 2, "at": "q = (1/7, 1/7, 1/3)", "equivalent_wavevectors": 12, "frequency_cm-1": 55, "speed_km_per_s": 2.6, "lifetime_ps": 3.1, "percent_of_heat": 2.3}, {"branch": 4, "at": "q = (1/7, 0, 1/3)", "equivalent_wavevectors": 12, "frequency_cm-1": 55, "speed_km_per_s": 2.5, "lifetime_ps": 3.5, "percent_of_heat": 2.1}], "heat_capacity_weighted_anharmonic_linewidth_percent_of_frequency": 7.4, "that_linewidth_without_four_phonon_scattering_percent": 4.7, "cubic_forces_at_classical_thermal_displacements_percent_of_harmonic": 26, "four_phonon_percent_of_heat_carrying_phonons_scattering": 24, "tunnelling_percent_of_conductivity": 36}, "ground_state": {"method": "r²SCAN", "program": "dft", "energy_above_hull_meV_per_atom": 0, "magnetic_order": "ferromagnetic"}, "notes_on_the_results": {"notes": ["The conductivity would be 24% higher without four-phonon scattering, and 1% lower in the relaxation-time approximation.", "Our own correction for the longest sound waves, which phono3py's mesh samples poorly, gives 11% of the conductivity.", "At 600 K its phonons are strongly damped. Heat then also shifts their frequencies, which is left out, and can change the value by a third or more.", "A separate calculation of its harmonic spectrum, by frozen waves, found no imaginary mode at its own wavevectors.", "The remaining notes are on the crystal's structure and ground state.", "The Ru ions lie on a symmetry axis and, by a rough count from the net moment, may have their d level partly filled, and no run started from a Jahn–Teller distortion that alternates from ion to ion. So r²SCAN could have missed a gap that needs such a distortion, or an order of the orbitals or charges.", "The ground state leaves out spin–orbit coupling, which is strong on Ru, and can change or remove the moments, and with them the order and any gap."]}, "run_times": {"this_property": ["Drawing of randomly displaced supercells: 3 s on 4 vCPUs (AMD EPYC).", "r²SCAN single point, 46 runs (spin-polarised): from 1.7 min (90 atoms, 18 k-points) to 7.9 min (150 atoms, 20 k-points) on 16 vCPUs, summing to 2.9 h.", "r²SCAN single point, 2 runs (150 atoms, 36 k-points, spin-polarised): 6.0 to 8.8 min each on 32 vCPUs.", "phono3py and FourPhonon, phonon Boltzmann transport with three-phonon scattering and randomly sampled four-phonon processes, after a fit of force constants to given forces (30 atoms, 147 three-phonon q-points): 4.4 min on 16 vCPUs (AMD EPYC).", "Together these used 55 vCPU-hours."]}}